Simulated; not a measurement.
{"formula": "Yb2Fe17", "space_group": "P6_3/mmc", "property": "magnetic ground state among collinear orders", "method": {"name": "r²SCAN", "program": "dft", "known_error": "On metals of V to Ni other than oxides and halides in our tests, it told rightly whether a magnet has a net moment or is an antiferromagnet in 82 of 96, made strong magnets' net moments 14% too large on average, and gave moments to 13 of 22 that have no magnetic order. Its competing phases and elements may have used any of our builds. Put on one zero, their energies agreed within 0.13 meV per atom in nine of ten, but about one magnetic run in fifty ended in another state."}, "notes": ["The moments are spins alone, and a site's is that within a sphere whose radius is about 0.4 of its atom's shortest bond.", "A label such as Yb1 counts that element's sites, in the structure's order.", "The values with spin–orbit coupling rest on a further run, with no atom moved and the spins started along c. All the others leave it out.", "Moments that are too large can reverse the polarisation's sign, as they do in iron.", "r²SCAN binds trivalent Yb too weakly, by about 0.6 eV for each Yb atom beyond its usual error, and divalent YbCl₂ by 0.4, in our tests against measurement. It also puts Yb's filled 4f levels too high, which narrows the gap of a compound of divalent Yb or closes it. r²SCAN puts the magnetic metals Cr, Fe and Co too low in energy beside many of their compounds, so one that has been made can seem unstable, most of all where that element is among its competing phases.", "In our tests r²SCAN made most magnetic metals' net moments too large, a few by over half. A weak moment can be several times too large, and even a large one may not be real."], "caution": "Some of these results are doubtful; see the notes after them.", "structure": {"cell": {"a": 8.503, "c": 8.32}, "sites": [["Yb", "2b", 0, 0, 0.25], ["Yb", "2c", "1/3", "2/3", 0.25], ["Fe", "4f", "1/3", "2/3", 0.605], ["Fe", "6g", 0.5, 0, 0], ["Fe", "12j", 0.3749, 0.046, 0.25], ["Fe", "12k", 0.1659, 0.3318, 0.0217]], "relaxed_in": "r²SCAN", "starting_structure": "a calculated one from the Materials Project"}, "values": {"magnetic_order": "ferromagnetic", "kind_of_order_is_decided_in_this_method": true, "net_moment_μB_per_formula_unit": 45.0, "magnetisation_T": 2.01, "site_moments_μB": {"Yb1": 0.21, "Yb2": 0.23, "Fe1": 2.92, "Fe2": 2.62, "Fe3": 2.82, "Fe4": 2.83}, "spin_polarisation_at_fermi_level_percent": -69, "with_spin_orbit": {"sizes_of_spin_moments_μB": {"Yb": 0.17, "Fe": {"from": 2.63, "to": 2.93}}, "net_spin_moment_μB_per_formula_unit": 45.03}, "without_it_on_the_same_k_points": {"sizes_of_spin_moments_μB": {"Yb": 0.23, "Fe": {"from": 2.63, "to": 2.93}}, "net_spin_moment_μB_per_formula_unit": 45.25}, "list_of_orders": [{"order": "parallel spins", "energy_meV_per_magnetic_atom": 0}, {"order": "parallel spins on Fe1, Fe2, Fe3 and Fe4 with the smaller Fe3 opposed", "energy_meV_per_magnetic_atom": 65}, {"order": "spins opposed in none of the Fe3–Fe3 pairs at 2.41 Å, none of the Fe1–Fe1 pairs at 2.41 Å, none of the Fe2–Fe3 pairs at 2.45 Å, none of the Fe2–Fe4 pairs at 2.47 Å and all of the Fe1–Fe2 pairs at 2.61 Å", "energy_meV_per_magnetic_atom": 158}]}, "ground_state": {"method": "r²SCAN", "program": "dft", "energy_above_hull_meV_per_atom": 58}, "notes_on_the_results": {"notes": ["By their coarse meshes of k-points, the list's energies can be several meV off.", "The polarisation is averaged over about 0.1 eV, and is negative since it favours the minority spin.", "This is the lowest state found from 14 collinear starts. The list's distances and energies, per Fe, are from rougher runs with fewer k-points, on the structure relaxed from parallel spins. With the two compared states relaxed and with the full k-points, the best other state lies 148 meV per Fe higher. The list leaves out further states, from +180 up."]}}